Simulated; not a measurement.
{"formula": "TiCrGe", "space_group": "P-62m", "property": "optical response and colour of a metal", "method": {"name": "r²SCAN", "program": "dft", "known_error": "In our tests on 21 metals, its reflectance near 633 nm missed the measured one by 4 percentage points in the median, but by 19 to 28 in copper, TiN and AuAl₂, and in an earlier test by 38 in VN."}, "notes": ["The spectrum is that of independent particles, without local fields or spin–orbit coupling. The free electrons' damping isn't calculated, but taken as 0.1 eV. The transitions between bands are smeared by 0.1 eV, and their lifetimes, which would smooth peaks and dips, are left out.", "A reflectance is a flat surface's at normal incidence, and the colour is that of its mirror reflection in daylight. They and ε are means over polarisations. The film is free-standing and has that mean ε, and the sunlight is AM1.5G. The sphere is far smaller than the wavelength, and a value for a range is a mean over photon energy.", "The lowest plasmon is taken as the first energy at which ε₁ rises through zero with an ε₂ under 2, or under 5 if that zero is sharp. The strongest peak of energy loss can lie far higher. Over 8 eV ε₁ often grazes zero, so the plasmon can be many eV wide, and another zero could have counted. Its energy hasn't been tested against measurement.", "The remaining notes are on the crystal's structure and ground state.", "r²SCAN puts the magnetic metals Cr, Fe and Co too low in energy beside many of their compounds, so one that has been made can seem unstable, most of all where that element is among its competing phases.", "r²SCAN can give a metal moments that are too large, or that the real one lacks, and can choose the wrong order."], "caution": "Some of these results are doubtful; see the notes after them.", "values": {"unscreened_plasma_energy_of_free_electrons_eV": 3.02, "least_unscreened_plasma_energy_over_polarisations_eV": 1.29, "polarisation_of_plasmon_and_onset": "along c", "lowest_plasmon_eV": 18.94, "interband_onset_eV": null, "reflectance_percent": {"450 nm": 53, "550 nm": 53, "633 nm": 54, "650 nm": 54}, "permittivity_at_633_nm": {"ε1": 7.4, "ε2": 27}, "interband_ε2": {"0.5 eV": 29, "0.75 eV": 26, "1 eV": 21, "1.25 eV": 23, "1.5 eV": 20, "2 eV": 27, "3 eV": 14, "5 eV": 9.4}, "colour_CIELAB": {"L*": 78, "a*": 2, "b*": 1, "C*": 2}, "sunlight_absorbed_by_an_opaque_piece_percent": 46, "daylight_through_a_10_nm_film_percent": 20, "width_of_hyperbolic_range_eV": 0.21, "absorption_of_a_small_sphere_in_water_um2_per_um3": {"400 to 700 nm": 13, "700 to 1350 nm": 4.7}, "mean_interband_ε2_from_800_to_2500_nm": 23}, "structure": {"cell": {"a": 6.636, "c": 3.554}, "sites": [["Ti", "3f", 0.4109, 0, 0], ["Cr", "3g", 0.749, 0, 0.5], ["Ge", "1a", 0, 0, 0], ["Ge", "2d", "1/3", "2/3", 0.5]], "relaxed_in": "r²SCAN", "starting_structure": "a calculated one from the Open Quantum Materials Database"}, "ground_state": {"method": "r²SCAN", "program": "dft", "energy_above_hull_meV_per_atom": 8, "magnetic_order": "ferrimagnetic"}, "notes_on_the_results": {"notes": ["The free electrons' plasma energy is 3.02 eV (1.3 across c and 4.9 along c). The plasmon is given for light polarised along c, where the crystal conducts best. That polarisation's ε₁ first rises through zero at 1.29 eV, but with an ε₂ of 12 that is too damped to count as a plasmon. The lowest zero that is sharp, or has little loss, is the plasmon at 18.94 eV.", "Up to 8 eV, the mean ε₂ of the transitions between bands has local peaks of 26 at 1.9 eV and 7.6 at 7.2 eV. For light polarised along c, the ε₂ of the transitions between bands is already over 1 at 0.3 eV, the lowest energy that is looked at, so no onset is given. A clear window, in which it stays under 1 just above the plasmon, is looked for only where the plasmon lies under 5 eV.", "At 633 nm, depending on the polarisation, it reflects 58% across c and 48% along c, a contrast of 9 points by the unrounded values.", "The absorption of a small sphere of it in water has no strong, clear peak between 0.5 and 5 eV, but rises to 46 μm² per μm³ by 5 eV. The sphere's plasmon needs ε₁ near −3.5 and a small ε₂.", "From 0.45 eV to 0.66 eV the crystal is hyperbolic: ε₁ is negative for one polarisation and positive for another, and in both larger in size than ε₂. The loss matters least at 0.52 eV, where ε is 30 + 25i across c and −68 + 53i along c. Its lower end is set by the positive ε₁, and just beyond it ε is 26 + 27i across c. Its upper end is set by the positive ε₁, and just beyond it ε is 28 + 28i across c.", "These are the figures of the magnetic order that is given, and can change much with that order. The plasma energy and colour can be far off if the moments are false. Its free electrons move almost only along one direction. Such a metal often opens a gap by a Peierls distortion, which needs a larger cell or less symmetry than the relaxation allows."]}, "run_times": {"this_property": ["r²SCAN single point with independent-particle optics (9 atoms, 896 k-points, 137 bands, k·p interpolation between the k-points, spin-polarised): 4.0 min on 4 vCPUs (AMD EPYC)."]}}